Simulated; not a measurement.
{"formula": "Au4Sn2Bi3", "space_group": "C2/m", "property": "relaxed structure and formation energy", "method": {"name": "r²SCAN+rVV10", "program": "our DFT code"}, "notes": ["The values with spin–orbit coupling rest on a further run, with no atom moved. All the others leave it out. In our tests on six compounds, our DFT code and VASP differed by 0.01 eV per atom on average in the coupling's effect on the formation energy.", "The hull is built from a list of measured and predicted phases of these elements, in the same method. Most of those were relaxed by a learned potential and then loosely by DFT, which in a few left the potential's cell as it was.", "In our tests the cohesive energies of 22 transition metals missed by 0.4 eV per atom on average, and a compound carries its elements' errors in proportion.", "Without spin–orbit coupling, which lowers free atoms of Tl, Pb, Bi and Po, the cohesive energy is too high.", "The states at the Fermi level are averaged over about 0.1 eV.", "A label such as Au1 counts that element's sites, in the structure's order.", "The formation energy is relative to fcc Au, grey Sn and rhombohedral Bi.", "Our list of phases has no other structure of this formula, so none was compared."], "values": {"formation_energy_eV_per_atom": -0.018, "energy_above_hull_meV_per_atom": 46, "cohesive_energy_eV_per_atom": 3.33, "band_gap_eV": 0.0, "states_at_fermi_level_per_eV_per_atom": 0.44, "unenhanced_sommerfeld_coefficient_mJ_per_K2_per_mol_of_atoms": 1.05, "density_g_per_cm3": 12.36, "volume_Å3_per_atom": 24.66, "magnetic_order": "none", "formation_energy_with_spin_orbit_eV_per_atom": -0.007, "band_gap_with_spin_orbit_eV": 0.0, "states_at_fermi_level_with_spin_orbit_per_eV_per_atom": 0.42, "dimensions_of_bonding": 3, "is_polar": false, "nearest_neighbours_Å": {"Au–Sn": 2.78, "Au–Bi": 2.86}, "neighbours": {"Au1": "2 Sn at 2.79 Å, 3 Bi (2 at 2.86 and 1 at 3.03 Å) and 1 Au at 2.87 Å", "Au2": "3 Sn (1 at 2.78 and 2 at 2.81 Å) and 3 Bi (1 at 2.86 and 2 at 2.96 Å)", "Sn": "5 Au (1 at 2.78, 2 at 2.79 and 2 at 2.81 Å) and 1 Bi at 3.26 Å", "Bi1": "6 Au (4 at 2.96 and 2 at 3.03 Å) [octahedron]", "Bi2": "3 Au at 2.86 Å, 1 Sn at 3.26 Å and 2 Bi at 3.37 Å"}, "shortest_distances_of_other_pairs_Å": {"Sn–Sn": 3.75}, "lowest_mixture_of_other_formulas": [{"formula": "Au2SnBi", "space_group": "Pmmn", "share_of_atoms": 0.889, "formation_energy_eV_per_atom": -0.073, "structure_is_from": "Alexandria"}, {"formula": "Bi", "share_of_atoms": 0.111}], "energy_above_that_mixture_meV_per_atom": 46}, "structure": {"cell": {"a": 13.09, "b": 4.217, "c": 8.85, "beta": 114.68}, "sites": [["Au", "4i", 0.0225, 0, 0.6734], ["Au", "4i", 0.3256, 0, 0.873], ["Sn", "4i", 0.3283, 0, 0.1885], ["Bi", "2a", 0, 0, 0], ["Bi", "4i", 0.3605, 0, 0.5744]], "relaxed_in": "r²SCAN+rVV10", "before_relaxation": {"source": "a calculated one from the Alexandria database", "space_group": "C2/m", "cell": {"a": 12.69, "b": 4.165, "c": 9.002, "beta": 103.88}, "sites": [["Au", "4i", 0.0256, 0, 0.6653], ["Au", "4i", 0.3291, 0, 0.8896], ["Sn", "4i", 0.3292, 0, 0.201], ["Bi", "2a", 0, 0, 0], ["Bi", "4i", 0.3589, 0, 0.5815]]}}, "notes_on_the_results": {"notes": ["DFT reaches this structure both by itself and after a learned potential has taken the relaxation's first steps. No distortion of lower symmetry was looked for, except any that an order of spins or orbitals brings, so the crystal may be unstable against one.", "No lower state came from starting with parallel or opposed spins."], "on_the_method": {"known_error": "On compounds with a large volume per atom in our tests, it missed measured formation enthalpies by 0.06 eV per atom and volumes by 1.7% on average. Its competing phases and elements may have used any of our builds. Put on one zero, their energies agreed within 0.13 meV per atom in nine of ten, but about one magnetic run in fifty ended in another state."}}, "run_times": {"relaxation_and_ground_state": ["The learned potential PET-MAD, first guess at the structure, which DFT may not use (9 atoms): 10 s on 4 vCPUs (AMD EPYC).", "Our DFT code, r²SCAN+rVV10 single point, 8 runs (9 atoms): from 11 s (48 k-points, spin-polarised) to 16 s (180 k-points, light settings) on 4 vCPUs (AMD EPYC), summing to 1.8 min.", "Our DFT code, r²SCAN+rVV10 single point, 19 runs: from 7 s (9 atoms, 144 k-points, spin-polarised, light settings) to 27 s (18 atoms, 90 k-points, spin-polarised, light settings) on 16 vCPUs, summing to 4.2 min.", "Our DFT code, r²SCAN+rVV10 relaxation, 6 runs (9 atoms): from 8 s (81 k-points, 2 steps) to 29 s (441 k-points, 6 steps) on 16 vCPUs (AMD EPYC), summing to 1.8 min.", "Our DFT code, r²SCAN+rVV10 single point with band energies (9 atoms, 240 k-points, bands at 264 k-points): 19 s on 16 vCPUs (AMD EPYC).", "Our DFT code, r²SCAN+rVV10 single point with density of states (9 atoms, 108 k-points, 864-point k-mesh for the density of states): 15 s on 16 vCPUs (AMD EPYC).", "Our DFT code, r²SCAN+rVV10+SOC single point with density of states (9 atoms, 108 k-points, 864-point k-mesh for the density of states): 45 s on 16 vCPUs (AMD EPYC).", "Together these used 2.1 vCPU-hours."]}}